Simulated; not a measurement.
{"formula": "AuPS2", "space_group": "Cm", "property": "refractive index and optical absorption", "method": {"name": "r²SCAN+rVV10 by independent particles, moved to HSE06's gap, without excitons, local fields, phonons or spin–orbit coupling", "program": "dft", "known_error": "In our tests on 54 crystals with direct gaps over 1.2 eV, it missed the refractive index measured below the gap by 3% on average, while Abbe numbers were about a quarter too high, and absorption near the edge was often only half the measured."}, "notes": ["Local fields would lower the index and the absorption most for light polarised perpendicular to its layers. In our tests on four layered semiconductors, that index less the one within the layers was 0.2 to 0.6 too high, so a large birefringence may be half the real one, and a small one many times too small or of the wrong sign. If p, d or f levels of Au form a band edge, spin–orbit coupling mixes them, which can shrink the spread between polarisations.", "Coordinates of k are in the reciprocal axes of the conventional cell."], "caution": "The crystal's structure or ground state is in some doubt; see the notes after the results.", "structure": {"cell": {"a": 11.543, "b": 3.591, "c": 4.294, "beta": 103.3}, "sites": [["Au", "2a", 0, 0, 0], ["P", "2a", 0.4394, 0, 0.2854], ["S", "2a", 0.282, 0, 0.3755], ["S", "2a", 0.5781, 0, 0.7058]], "relaxed_in": "r²SCAN+rVV10", "starting_structure": "a calculated one from the Alexandria database"}, "values": {"refractive_index_at_long_wavelengths": 3.42, "electronic_permittivity": 11.7, "refractive_index_at_589_nm": 3.86, "refractive_index_at_589_nm_by_polarisation": {"along b": 3.86, "at 48° from a": 3.21, "at 34° from c": 4.61}, "birefringence_at_long_wavelengths": 1.141, "birefringence_at_589_nm": 1.395, "abbe_number": null, "onset_of_direct_absorption_at_1_per_μm_eV": 1.23, "onset_above_band_gap_eV": 0.23, "onset_of_direct_absorption_at_10_per_μm_eV": 1.48, "direct_absorption_at_589_nm_per_μm": 34, "efficiency_of_an_ideal_solar_cell_0.5_μm_thick_by_direct_absorption_percent": 24.7}, "ground_state": {"method": "r²SCAN+rVV10", "program": "dft", "energy_above_hull_meV_per_atom": 18, "magnetic_order": "none"}, "notes_on_the_results": {"notes": ["Every transition is moved up by 0.32 eV, which makes the least direct gap 1.22 eV, as in HSE06. The band gap in HSE06 is 0.99 eV, and without phonons nothing is absorbed between the two.", "The transition across r²SCAN+rVV10's least direct gap, at a point near k = (0, 0.41, 0), is allowed: its Kane energy 2|p|²/m is 1.75 eV, as a mean over polarisations.", "Some polarisation reaches 1 per μm at 1.22 eV, and at 1.53 eV all of them do, a spread of 0.31 eV. The first polarisation lies along b and the last at 49° from a, 90° apart.", "Up to 8 eV, the mean ε₂, smoothed by 0.1 eV, has peaks of 14 at 2.2 eV, 8.3 at 5.3 eV and 6.8 at 6.6 eV.", "Light of 589 nm lies above the direct gap, so the index there is the real part of a complex one, which we haven't tested and which can change fast with the wavelength. The mean index doesn't rise from 656 nm to 486, where it is 4.06 and 2.79, so it has no Abbe number.", "Sunlight (AM1.5G) offers 48.6 mA/cm² above the band gap of 0.99 eV, of which a film 500 nm thick on a mirror, with no reflection at its front, absorbs 38.5 by direct transitions. With only the radiative loss of a perfect absorber with that gap, a film's efficiency would be 24.7%.", "The onsets share the error of HSE06's gap. In our tests on 27 semiconductors to which it gave under 1 eV, HSE06 missed the measured gap by 0.2 eV on average.", "The remaining notes are on the crystal's structure and ground state.", "At its size, the gap in r²SCAN+rVV10 is typically 20 to 40% too narrow, by our tests, and can be under half the real one."]}, "run_times": {"this_property": ["HSE06 single point with band energies (4 atoms, 243 k-points, bands at 11 k-points): 21 s on 16 vCPUs (AMD EPYC).", "r²SCAN+rVV10 single point with independent-particle optics (4 atoms, 360 k-points, 180-point k-mesh for the optics, 36 bands, k·p interpolation between the k-points): 25 s on 4 vCPUs (AMD EPYC).", "r²SCAN+rVV10 single point with independent-particle optics (4 atoms, 360 k-points, 1 k-point for the optics, 7 empty bands): 21 s on 4 vCPUs (AMD EPYC).", "Together these used 8.7 vCPU-minutes."]}}